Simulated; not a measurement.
{"formula": "Ag3UI2Br6", "space_group": "C2/m", "property": "refractive index and optical absorption", "method": {"name": "r²SCAN+U by independent particles, moved to HSE06's gap, without excitons, local fields, phonons or spin–orbit coupling", "program": "dft", "known_error": "We have no test on magnets, and in our tests on 54 other crystals with direct gaps over 1.2 eV, it missed the refractive index measured below the gap by 3% on average."}, "notes": ["Spin–orbit coupling, which is left out, splits a partly filled f shell, and may change the gap and this spectrum markedly.", "The onsets share the error of HSE06's gap. We have no test on such magnets, and in our tests on four magnetic dioxides of actinides HSE06 missed the measured gap by 0.3 eV on average.", "The remaining notes are on the crystal's structure and ground state.", "The ground state's moments on uranium are the spins alone, without the orbital moments that spin–orbit coupling brings. The real moments on uranium, and their order, may be quite different, or they may vanish.", "In our tests on UO₂, CeO₂ and CeF₃, the gap in r²SCAN+U was about 1 to 3 eV too narrow (against the measured gaps in Chen and Kaltsoyannis, J. Phys. Chem. C 126, 11426, 2022; Lukens et al., Chemical Science, 2023; and Itoh et al., Journal of Luminescence, 2009).", "r²SCAN+U can choose the wrong magnetic order, or give one to a crystal that really has none."], "caution": "Some of these results are doubtful; see the notes after them.", "structure": {"cell": {"a": 15.022, "b": 8.268, "c": 6.571, "beta": 99.44}, "sites": [["Ag", "2a", 0, 0, 0], ["Ag", "4f", 0.25, 0.25, 0.5], ["U", "2d", 0, 0.5, 0.5], ["I", "4i", 0.1699, 0, 0.243], ["Br", "4i", 0.368, 0, 0.7388], ["Br", "8j", 0.0855, 0.265, 0.7436]], "relaxed_in": "r²SCAN+U (U = 1 eV on uranium)", "starting_structure": "a calculated one from the Alexandria database"}, "values": {"refractive_index_at_long_wavelengths": 2.22, "electronic_permittivity": 4.93, "refractive_index_at_589_nm": 2.04, "refractive_index_at_589_nm_by_polarisation": {"nearly perpendicular to the ab plane": 1.87, "along b": 1.98, "at 6° from a": 2.25}, "birefringence_at_long_wavelengths": 0.195, "birefringence_at_589_nm": 0.376, "abbe_number": null, "onset_of_direct_absorption_at_1_per_μm_eV": 1.6, "onset_above_band_gap_eV": 0.11, "onset_of_direct_absorption_at_10_per_μm_eV": 1.71, "direct_absorption_at_589_nm_per_μm": 6.5, "efficiency_of_an_ideal_solar_cell_0.5_μm_thick_by_direct_absorption_percent": 28.2}, "ground_state": {"method": "r²SCAN+U", "program": "dft", "energy_above_hull_meV_per_atom": 31, "magnetic_order": "antiferromagnetic", "kind_of_order_is_decided_in_this_method": false}, "notes_on_the_results": {"notes": ["Every transition is moved up by 0.83 eV, which makes the least direct gap 1.52 eV, as in HSE06. The band gap in HSE06 is 1.49 eV, and without phonons nothing is absorbed between the two.", "The transition across r²SCAN+U's least direct gap is forbidden or nearly so: its Kane energy 2|p|²/m is under 0.01 eV. No transition at that point up to 3.0 eV higher has a mean Kane energy of 1 eV.", "The polarisations' onsets lie close together: their spread, from where one reaches 1 per μm to where all do, is 0.05 eV.", "Up to 9 eV, the mean ε₂, smoothed by 0.1 eV, has 5 peaks, of which the lowest in energy and the most prominent are 2.9 at 1.8 eV, 2.0 at 3.1 eV, 4.5 at 5.5 eV and 4.7 at 6.7 eV.", "Light of 589 nm lies above the direct gap, so the index there is the real part of a complex one, which we haven't tested and which can change fast with the wavelength. The mean index rises by 0.0509 from 656 to 486 nm, for an Abbe number of 20.3, which doesn't count, since the crystal absorbs at or near those wavelengths.", "Sunlight (AM1.5G) offers 29.4 mA/cm² above the band gap of 1.49 eV, of which a film 500 nm thick on a mirror, with no reflection at its front, absorbs 25.8. With only the radiative loss of a perfect absorber with that gap, a film's efficiency would be 28.2%. That is as uncertain as the absorption near the edge.", "The shift exceeds the gap that it corrects, so the strength of the absorption near the edge is uncertain. Where that absorption is strong, the index is uncertain too, even at long wavelengths. In a magnet one shift for all transitions is crude, and those within an ion's own shell, which colour many such crystals, are missing. With uranium, spin–orbit coupling could lower the edge by anything from almost nothing to about 1.2 eV, and no value from this spectrum is corrected for that. If p, d or f levels of uranium and I form a band edge, spin–orbit coupling mixes them, which can brighten a weak or forbidden transition, though not one that parity forbids. r²SCAN+U misplaces the f levels of uranium, so the transitions from or to them are unreliable.", "The remaining notes are on the crystal's structure and ground state.", "The magnetic order is undecided, since the lowest states are too close to rank with confidence.", "The ground state's band edges weren't searched for again with spin–orbit coupling, so its gap with that may be too wide."]}, "run_times": {"this_property": ["HSE06 single point with band energies, 2 runs (24 atoms, 12 k-points, bands at 7 k-points, spin-polarised): 14 to 23 min each on 32 vCPUs (Intel Xeon).", "PBEsol+U single point, 2 runs (24 atoms, 4 k-points, spin-polarised): 43 to 44 s each on 4 vCPUs (Intel Xeon).", "PBEsol+U single point (24 atoms, 4 k-points, spin-polarised): 89 s on 16 vCPUs (Intel Xeon).", "PBEsol+U search for the lowest filling of the orbitals (24 atoms, 4 k-points, spin-polarised, light settings): 4.3 min on 4 vCPUs (Intel Xeon).", "r²SCAN+U single point with independent-particle optics, 2 runs (24 atoms, 48 k-points, spin-polarised): 2.4 min (1 k-point for the optics, 64 empty bands) and 54 min (162 empty bands, k·p interpolation between the k-points) on 16 vCPUs (Intel Xeon).", "Together these used 36 vCPU-hours."]}}